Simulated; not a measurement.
{"formula": "CuScO2", "space_group": "R-3m", "property": "point defect", "of": {"defect": "interstitial H"}, "method": {"name": "HSE06 supercell at one k-point, with the atoms held where r²SCAN left them after a search in PBEsol, and corrected for its size", "program": "VASP 6.6.1, with our DFT code for the band gap and the permittivities, and pydefect 0.10.1 for the correction", "known_error": "Hydrogen's levels were 0.09 eV from measured ones on average in eight semiconductors, though in wide gaps it came out deep where a shallow state is also seen."}, "notes": ["Charges from +1 to −1 were calculated, in a supercell of 60 atoms whose images lie 9.6 Å apart. There, at one mean-value k-point, away from Γ, VASP relaxed eleven defect structures with PBEsol, and then, with r²SCAN, the best at each charge that the defect held. A relaxation stops, often at its first step in the second functional, once it is predicted to gain under 4 meV more in the first or 8 meV in the second, and that gain is counted. One that runs out of steps may have up to 50 meV left. The size correction (after Kumagai and Oba) uses a static permittivity of 8.0 to 14.8 by axis.", "Only its likeliest places were calculated, so a lower one may have been missed. Only the nearest neighbours are listed, so longer bonds may be left out.", "The remaining notes are on the crystal's structure and ground state.", "r²SCAN binds monovalent Cu in oxides too weakly against divalent Cu and the metal, by about 0.1 eV for each Cu atom in our test against measurement. So it makes Cu₂O unstable against CuO and Cu, though the real one is stable.", "r²SCAN puts Cu's and Ag's filled d levels too high, so such a compound's gap is typically 0.8 to 1.5 eV too narrow, and can close."], "caution": "Some of these results are doubtful; see the notes after them.", "values": {"host_band_gap_eV": 3.6, "stable_charges": [1, 0, -1], "transition_levels": [{"charges": "+1/0", "above_valence_band_eV": 1.57, "below_conduction_band_eV": 2.03}, {"charges": "0/-1", "above_valence_band_eV": 2.03, "below_conduction_band_eV": 1.57}]}, "structure": {"cell": {"a": 3.216, "c": 17.031}, "sites": [["Cu", "3a", 0, 0, 0], ["Sc", "3b", 0, 0, 0.5], ["O", "6c", 0, 0, 0.107]], "relaxed_in": "r²SCAN", "starting_structure": "a measured one from the Crystallography Open Database"}, "ground_state": {"method": "r²SCAN", "program": "our DFT code", "energy_above_hull_meV_per_atom": 12, "magnetic_order": "none"}, "notes_on_the_results": {"notes": ["VASP then ran HSE06 on three of the defect's structures and on the perfect cell, with the atoms held. Those are the states that were stable in r²SCAN or might become so, and the hybrid hasn't tested any other charge. The valence-band top is the perfect cell's highest level, moved by r²SCAN's step from its k-point to the true top, and the gap of 3.6 eV is HSE06's by our DFT code.", "As the Fermi level rises through the gap, the defect's charge goes from +1 to 0, then −1. (+1/0) lies 1.57 eV above the valence-band top and 2.03 eV below the conduction-band bottom. (0/−1) lies 2.03 eV above the valence-band top and 1.57 eV below the conduction-band bottom.", "Counting from the valence-band top, the study from r²SCAN's energies, in the same gap, has (+1/0) at 1.25 eV; (0/−1) at 2.13 eV.", "At a charge of +1, it has 1 O at 0.99 Å. At a charge of 0, with one unpaired electron and 77% of the atoms' spin on three Cu and one H, it has 3 Cu at 1.72 Å. At a charge of −1, it has 3 Cu at 1.74 Å and 1 Sc at 2.22 Å.", "HSE06 often makes so wide a gap too narrow, by a few tenths of an eV or, in the widest, by over 2 eV, so levels may lie further from one edge or both than is given, and one just inside the true gap may be missed."]}, "run_times": {"this_property": ["Our DFT code, r²SCAN single point (4 atoms, 196 k-points): 3 s on 4 vCPUs (AMD EPYC).", "Our DFT code, HSE06 single point with band energies, 2 runs (4 atoms, 196 k-points): 7 s (bands at 1 k-point) and 23 s (bands at 3 k-points) on 16 vCPUs (AMD EPYC).", "Our DFT code, r²SCAN single point with band energies (4 atoms, 432 k-points, bands at 4 k-points): 3 s on 4 vCPUs (AMD EPYC).", "Our DFT code, r²SCAN DFPT Γ-point phonons, permittivity and Born charges with their ground state (4 atoms, 338 k-points, further k-points of its own for the field's response): 13 s on 4 vCPUs (AMD EPYC).", "pydefect, finite-size charge corrections, 13 runs: 2 to 3 s each on 4 vCPUs, summing to 30 s.", "Its runs, timed or not, include those on the perfect crystal, and the semilocal search for the defect's structures."]}}